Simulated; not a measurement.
{"material": "Ni(001) on TiO₂(110) (rutile structure)", "family": "metal films on oxides and halides", "design": {"metal": "Ni(001)", "substrate": "TiO2(110)"}, "interface": "Ni(001) on TiO₂(110) (rutile structure)", "metal_structure": "fcc", "model": "A clean film on a clean face, at 0 K. It is strained to a common cell with at least six of its atoms to a layer, and never to a smaller one or a multiple of that, even where the two lattices match, so it usually meets the face at many different sites. The work of adhesion is the work to part them, or twice the metal's surface energy if that is less. The contact angle follows from it by the Young–Dupré equation.", "method": "r²SCAN+rVV10 with PAW, in the DFT code. The film was then moved to slabs of six and of seven layers, relaxed beforehand in the face's smallest cell. The work to part is the mean on those two, and the DFT structure and the distances are on seven layers. The ceramic's surface energy is the mean for slabs of six and of seven layers, which give 0.87 and 0.96 J/m², by r²SCAN+rVV10, with its own PAW datasets and a smooth cutoff centred on 540 eV. Those two had every atom free, 0.05 eV of smearing and a dipole correction. Each material's crystal, the ceramic's surface energy, the metal's and an insulator's band edges were calculated once beforehand, and aren't among this design's timed runs. The crystals and edges are from the DFT code, and a surface energy whose method isn't given above is from the DFT code.", "check_against_measurements": {"summary": "The work of adhesion was compared with published wetting, mostly read at second hand (Harding 1970, Ogino 1973, Li 1992, Gladkikh 2015, and others). Nearly all is of liquid drops, whose works were divided by 0.78, the median ratio of the liquids' measured tensions to the calculated surface energies. On 46 pairs, changes were 0.73 J/m² off, against 0.84 for predicting none, but changes of substrate alone were no better than predicting none, and Fe, Co and Ni on silica came out about 1 J/m² too low. So the least change is supported only for a change of metal. A single contact angle, fitted to all pairs, does better, at 0.60. Pairs that reacted in the laboratory were left out, though some are allowed here, such as Ti on MgO. The angle was not scored, and the height and the barrier are unchecked. Three pairs that were found later, on Y₂O₃ and BaTiO₃, were missed by 0.4 to 0.6 J/m², and leave those figures nearly as they are. Only 16 of the listed crystals were compared, so the rest are unchecked, as are films of Sb, Bi and compounds.", "properties": {"work of adhesion": {"bar": "missed, with an error in a change of 0.73 J/m² where at most 0.45 was allowed, and 73% of signs right where 80% were needed", "least_change_taken_as_resolved": "0.8 J/m²"}}, "failed": {"a work of adhesion's change between two substrates": "an error in a change of 0.68 J/m², against a bar of 0.45 and 0.60 for predicting no change"}}, "warnings": ["The pair was screened for reactions by a potential with no spin, which can miss this metal's.", "There is no Hubbard U, and no spin unless the metal is a magnet, so electrons that pass to the oxide's cations are poorly described."], "caution": "Some of these results are doubtful; see the notes after them.", "work_of_adhesion_J_per_m2": 1.44, "work_to_part_J_per_m2": 1.44, "work_to_part_before_sides_relax_J_per_m2": null, "work_to_part_by_PET_MAD_J_per_m2": null, "given_back_as_sides_relax_J_per_m2": null, "contact_angle_degrees": 120, "metal_surface_energy_J_per_m2": 2.91, "ceramic_surface_energy_mean_of_both_faces_J_per_m2": 0.91, "first_layer_above_highest_ceramic_atom_angstrom": 1.38, "first_layer_to_nearest_ceramic_atom": {"Ni–O": {"least_angstrom": 1.89, "mean_angstrom": 2.22, "film_atoms": 13, "film_atoms_near_the_least": 10, "near_means_within_angstrom": 0.35}, "Ni–Ti": {"least_angstrom": 2.82, "mean_angstrom": 3.07, "film_atoms": 13, "film_atoms_near_the_least": 7, "near_means_within_angstrom": 0.35}}, "in_the_top_angstrom_of_a_cell_of_the_bare_face": "1 O", "area_angstrom2": 76.5, "film_principal_strains": [0.0372, -0.0553], "angle_as_laid_between_film_shortest_in_plane_bond_and_face_shortest_repeat_degrees": 12.4, "k_mesh": [3, 3, 1], "electron_barrier_with_HSE06_edges_eV": null, "ceramic_HSE06_gap_on_its_mesh_eV": 3.39, "barrier_range_over_the_middle_atoms_eV": null, "barrier_definition": "The bulk's HSE06 conduction edge, lined up on the electrostatic potential at the slab's middle atoms, less the slab's r²SCAN+rVV10 Fermi level. The range is the span of those atoms' line-ups. That span is between single sites of a thin, relaxed slab, and isn't the mean's error. In 173 test designs the innermost atoms alone moved the mean by at most about 0.25 eV.", "bulk_HSE06_and_r2SCAN_edges_seconds_on_16_CPUs": 7, "structure_relaxed_by_PET_MAD": {"cell_angstrom": [[-6.482, 5.904, 0.0], [-6.482, -5.904, 0.0], [0.0, 0.0, 26.652]], "elements": ["O", "O", "O", "O", "Ti", "Ti", "Ti", "Ti", "Ti", "Ti", "Ti", "Ti", "O", "O", "O", "O", "O", "O", "O", "O", "O", "O", "O", "O", "O", "O", "O", "O", "Ti", "Ti", "Ti", "Ti", "Ti", "Ti", "Ti", "Ti", "O", "O", "O", "O", "O", "O", "O", "O", "O", "O", "O", "O", "O", "O", "O", "O", "Ti", "Ti", "Ti", "Ti", "Ti", "Ti", "Ti", "Ti", "O", "O", "O", "O", "O", "O", "O", "O", "O", "O", "O", "O", "Ni", "Ni", "Ni", "Ni", "Ni", "Ni", "Ni", "Ni", "Ni", "Ni", "Ni", "Ni", "Ni", "Ni", "Ni", "Ni", "Ni", "Ni", "Ni", "Ni", "Ni", "Ni", "Ni", "Ni", "Ni", "Ni", "Ni", "Ni", "Ni", "Ni", "Ni", "Ni", "Ni", "Ni", "Ni", "Ni", "Ni", "Ni", "Ni", "Ni", "Ni", "Ni", "Ni", "Ni", "Ni", "Ni", "Ni", "Ni", "Ni", "Ni", "Ni", "Ni"], "positions_angstrom": [[-9.721, -2.942, 5.5], [-3.239, 0.01, 5.5], [-9.721, 0.01, 5.5], [-3.239, -2.942, 5.5], [-6.48, -2.95, 6.844], [-6.48, -5.902, 6.844], [-6.48, 0.002, 6.844], [-6.48, 2.954, 6.844], [-9.721, -1.46, 6.58], [-3.239, 1.492, 6.58], [-9.721, 1.492, 6.58], [-3.239, -1.46, 6.58], [-5.279, 4.436, 6.556], [-5.279, 1.484, 6.556], [-5.279, -4.42, 6.556], [-5.279, -1.468, 6.556], [-7.681, -1.468, 6.554], [-7.681, -4.42, 6.554], [-7.681, 1.484, 6.554], [-7.681, 4.436, 6.554], [-9.721, -2.95, 8.021], [-3.239, 0.001, 8.021], [-9.721, 0.001, 8.021], [-9.721, 2.953, 8.021], [-6.482, -2.95, 8.69], [-6.482, -5.902, 8.69], [-6.482, 0.002, 8.69], [-6.482, 2.953, 8.69], [-3.241, 2.952, 9.963], [-3.241, -0.0, 9.963], [-9.723, -0.0, 9.963], [-3.241, -2.952, 9.963], [-6.482, -1.476, 9.963], [-6.482, -4.428, 9.963], [-6.482, 1.476, 9.963], [-6.482, 4.428, 9.963], [-8.454, -1.476, 9.963], [-1.972, 1.476, 9.963], [-8.454, 1.476, 9.963], [-1.972, -1.476, 9.963], [-10.991, -1.476, 9.963], [-4.509, 1.476, 9.963], [-10.991, 1.476, 9.963], [-4.509, -1.476, 9.963], [-6.535, -2.954, 11.264], [-6.48, -5.904, 11.253], [-6.48, -0.0, 11.269], [-6.428, 2.953, 11.265], [-3.242, 2.952, 12.052], [-3.268, 0.062, 11.999], [-9.698, -0.063, 11.998], [-9.724, 2.953, 11.941], [-6.431, -2.966, 13.203], [-6.48, -5.905, 13.173], [-6.476, 0.0, 13.233], [-6.528, 2.965, 13.2], [-9.743, -1.484, 13.313], [-3.216, 1.49, 13.296], [-9.708, 1.465, 13.135], [-3.25, -1.467, 13.147], [-5.221, 4.448, 13.381], [-5.265, 1.484, 13.627], [-5.215, -4.44, 13.243], [-5.222, -1.498, 13.162], [-7.694, -1.481, 13.627], [-7.742, -4.451, 13.378], [-7.738, 1.495, 13.166], [-7.747, 4.437, 13.241], [-9.722, -2.951, 14.588], [-3.373, -0.129, 14.535], [-9.591, 0.13, 14.534], [-3.24, -2.955, 14.488], [-16.534, 4.088, 16.061], [-12.961, 0.005, 16.048], [-12.524, -2.232, 15.957], [-15.883, 1.813, 16.058], [-15.267, -0.458, 16.009], [-14.89, -2.804, 15.867], [-14.636, -5.179, 15.842], [-18.802, 1.377, 15.572], [-17.766, -0.72, 15.84], [-17.527, -3.095, 15.863], [-10.654, 0.462, 16.015], [-20.075, -1.37, 15.561], [-13.412, 2.239, 15.962], [-8.974, -0.457, 17.701], [-11.955, 1.403, 17.698], [-11.487, -0.92, 17.734], [-14.872, 3.227, 17.658], [-14.447, 0.925, 17.734], [-13.977, -1.397, 17.698], [-13.507, -3.682, 17.591], [-17.547, 2.679, 17.658], [-16.958, 0.462, 17.701], [-16.45, -1.815, 17.667], [-15.966, -4.083, 17.668], [-19.446, 0.004, 17.545], [-18.91, -2.216, 17.591], [-16.458, 4.089, 19.419], [-12.968, 0.002, 19.419], [-12.469, -2.269, 19.419], [-15.959, 1.819, 19.419], [-15.46, -0.452, 19.419], [-14.962, -2.723, 19.419], [-14.463, -4.993, 19.419], [-18.452, 1.364, 19.419], [-17.954, -0.906, 19.419], [-17.455, -3.177, 19.419], [-10.474, 0.456, 19.419], [-20.446, -1.36, 19.419], [-13.466, 2.273, 19.419], [-8.979, -0.452, 21.152], [-11.97, 1.364, 21.152], [-11.472, -0.906, 21.152], [-14.962, 3.181, 21.152], [-14.463, 0.91, 21.152], [-13.965, -1.36, 21.152], [-13.466, -3.631, 21.152], [-17.455, 2.727, 21.152], [-16.956, 0.456, 21.152], [-16.458, -1.814, 21.152], [-15.959, -4.085, 21.152], [-19.449, 0.002, 21.152], [-18.951, -2.268, 21.152]]}, "structure_relaxed_by_DFT": {"cell_angstrom": [[-6.482, 5.904, 0.0], [-6.482, -5.904, 0.0], [0.0, 0.0, 39.84]], "elements": ["O", "O", "O", "O", "Ti", "Ti", "Ti", "Ti", "Ti", "Ti", "Ti", "Ti", "O", "O", "O", "O", "O", "O", "O", "O", "O", "O", "O", "O", "O", "O", "O", "O", "Ti", "Ti", "Ti", "Ti", "Ti", "Ti", "Ti", "Ti", "O", "O", "O", "O", "O", "O", "O", "O", "O", "O", "O", "O", "O", "O", "O", "O", "Ti", "Ti", "Ti", "Ti", "Ti", "Ti", "Ti", "Ti", "O", "O", "O", "O", "O", "O", "O", "O", "O", "O", "O", "O", "O", "O", "O", "O", "Ti", "Ti", "Ti", "Ti", "Ti", "Ti", "Ti", "Ti", "O", "O", "O", "O", "O", "O", "O", "O", "O", "O", "O", "O", "O", "O", "O", "O", "Ti", "Ti", "Ti", "Ti", "Ti", "Ti", "Ti", "Ti", "O", "O", "O", "O", "O", "O", "O", "O", "O", "O", "O", "O", "O", "O", "O", "O", "Ti", "Ti", "Ti", "Ti", "Ti", "Ti", "Ti", "Ti", "O", "O", "O", "O", "O", "O", "O", "O", "O", "O", "O", "O", "O", "O", "O", "O", "Ti", "Ti", "Ti", "Ti", "Ti", "Ti", "Ti", "Ti", "O", "O", "O", "O", "O", "O", "O", "O", "O", "O", "O", "O", "Ni", "Ni", "Ni", "Ni", "Ni", "Ni", "Ni", "Ni", "Ni", "Ni", "Ni", "Ni", "Ni", "Ni", "Ni", "Ni", "Ni", "Ni", "Ni", "Ni", "Ni", "Ni", "Ni", "Ni", "Ni", "Ni", "Ni", "Ni", "Ni", "Ni", "Ni", "Ni", "Ni", "Ni", "Ni", "Ni", "Ni", "Ni", "Ni", "Ni", "Ni", "Ni", "Ni", "Ni", "Ni", "Ni", "Ni", "Ni", "Ni", "Ni", "Ni", "Ni"], "positions_angstrom": [[-9.729, -2.956, 5.51], [-3.247, -0.004, 5.51], [-9.729, -0.004, 5.51], [-9.729, 2.948, 5.509], [-6.488, -2.956, 7.015], [-0.006, -0.004, 7.015], [-6.488, -0.004, 7.015], [-6.488, 2.948, 7.015], [-9.729, -1.48, 6.57], [-3.247, 1.472, 6.57], [-9.729, 1.472, 6.569], [-9.729, 4.424, 6.569], [-11.749, -1.48, 6.676], [-5.267, 1.472, 6.676], [-11.749, 1.472, 6.676], [-11.749, 4.424, 6.676], [-7.709, -1.48, 6.676], [-1.227, 1.472, 6.676], [-7.709, 1.472, 6.676], [-7.709, 4.424, 6.676], [-9.729, -2.956, 8.059], [-3.247, -0.004, 8.059], [-9.729, -0.004, 8.059], [-9.729, 2.948, 8.058], [-6.478, -2.958, 21.857], [-0.005, -0.003, 21.858], [-6.487, -0.003, 21.855], [-6.497, 2.953, 21.858], [-9.728, -2.955, 23.072], [-3.248, 0.006, 23.043], [-9.726, -0.012, 23.043], [-9.728, 2.949, 23.013], [-6.483, -1.482, 23.059], [-0.005, 1.465, 23.083], [-6.491, 1.476, 23.06], [-6.488, 4.433, 23.082], [-8.452, -1.482, 23.111], [-1.972, 1.474, 23.117], [-8.447, 1.472, 23.12], [-8.449, 4.429, 23.132], [-11.002, -1.479, 23.118], [-4.523, 1.477, 23.111], [-11.007, 1.47, 23.132], [-11.009, 4.426, 23.12], [-6.552, -2.946, 24.428], [-0.005, -0.002, 24.428], [-6.487, -0.003, 24.426], [-6.422, 2.942, 24.428], [-9.728, -2.955, 25.132], [-3.273, 0.061, 25.088], [-9.701, -0.065, 25.088], [-9.728, 2.949, 25.032], [-6.444, -2.974, 26.276], [-0.004, -0.003, 26.308], [-6.486, -0.003, 26.278], [-6.529, 2.97, 26.276], [-9.753, -1.485, 26.4], [-3.22, 1.48, 26.404], [-9.715, 1.471, 26.244], [-9.741, 4.428, 26.241], [-11.703, -1.466, 26.508], [-5.282, 1.473, 26.739], [-11.7, 1.468, 26.384], [-11.706, 4.407, 26.315], [-7.691, -1.478, 26.738], [-1.27, 1.462, 26.509], [-7.749, 1.492, 26.316], [-7.755, 4.43, 26.384], [-9.727, -2.953, 27.677], [-3.379, -0.119, 27.634], [-9.594, 0.112, 27.635], [-9.727, 2.95, 27.579], [-3.246, -2.955, 18.583], [3.236, -0.007, 18.588], [-3.247, 0.001, 18.588], [-3.246, 2.949, 18.593], [-6.486, -2.957, 19.845], [-0.006, -0.004, 19.846], [-6.487, -0.004, 19.835], [-6.489, 2.949, 19.845], [-3.247, -1.475, 19.785], [3.236, 1.463, 19.786], [-3.247, 1.476, 19.814], [-3.246, 4.415, 19.814], [-5.221, -1.479, 19.868], [1.261, 1.472, 19.868], [-5.223, 1.473, 19.874], [-5.223, 4.424, 19.874], [-7.751, -1.48, 19.874], [-1.27, 1.473, 19.874], [-7.753, 1.472, 19.868], [-7.754, 4.425, 19.867], [-3.246, -2.954, 21.126], [3.236, 0.0, 21.136], [-3.246, -0.005, 21.136], [-3.246, 2.95, 21.142], [-0.006, -2.955, 15.343], [6.476, -0.003, 15.342], [-0.006, -0.003, 15.343], [-0.005, 2.948, 15.343], [-3.247, -2.956, 16.494], [3.235, -0.005, 16.498], [-3.247, -0.003, 16.498], [-3.247, 2.948, 16.502], [-0.006, -1.479, 16.636], [6.476, 1.475, 16.632], [-0.005, 1.473, 16.636], [-0.005, 4.423, 16.632], [-1.973, -1.479, 16.603], [4.509, 1.472, 16.602], [-1.973, 1.473, 16.604], [-1.972, 4.424, 16.603], [-4.52, -1.479, 16.602], [1.962, 1.472, 16.603], [-4.521, 1.473, 16.603], [-4.521, 4.424, 16.604], [-0.005, -2.956, 17.893], [6.476, -0.003, 17.892], [-0.006, -0.003, 17.894], [-0.006, 2.949, 17.893], [3.235, -2.956, 12.063], [9.717, -0.004, 12.062], [3.235, -0.005, 12.062], [3.235, 2.948, 12.061], [-0.006, -2.956, 13.435], [6.476, -0.005, 13.435], [-0.006, -0.005, 13.437], [-0.006, 2.947, 13.435], [3.235, -1.484, 13.246], [9.717, 1.469, 13.246], [3.235, 1.468, 13.243], [3.235, 4.421, 13.242], [1.256, -1.48, 13.346], [7.738, 1.472, 13.346], [1.256, 1.472, 13.345], [1.256, 4.424, 13.345], [-1.268, -1.48, 13.345], [5.214, 1.472, 13.345], [-1.267, 1.472, 13.346], [-1.267, 4.423, 13.346], [3.235, -2.955, 14.615], [9.717, -0.003, 14.613], [3.235, -0.003, 14.613], [3.235, 2.949, 14.612], [6.476, -2.956, 8.808], [12.958, -0.004, 8.808], [6.476, -0.004, 8.808], [6.476, 2.948, 8.808], [3.235, -2.956, 9.881], [9.717, -0.004, 9.881], [3.235, -0.004, 9.881], [3.235, 2.948, 9.881], [6.476, -1.48, 10.2], [12.957, 1.472, 10.2], [6.476, 1.472, 10.2], [6.476, 4.424, 10.2], [4.521, -1.48, 10.057], [11.002, 1.472, 10.057], [4.521, 1.472, 10.057], [4.521, 4.424, 10.057], [1.949, -1.48, 10.057], [8.431, 1.472, 10.057], [1.949, 1.472, 10.057], [1.949, 4.424, 10.057], [6.476, -2.956, 11.37], [12.958, -0.004, 11.37], [6.476, -0.004, 11.37], [6.476, 2.948, 11.37], [-16.532, 4.089, 29.189], [-12.968, -0.001, 29.227], [-12.509, -2.239, 29.161], [-15.885, 1.814, 29.189], [-15.273, -0.435, 29.155], [-14.89, -2.797, 29.019], [-14.652, -5.189, 29.018], [-18.876, 1.361, 28.702], [-17.766, -0.716, 29.019], [-17.528, -3.108, 29.019], [-10.664, 0.435, 29.155], [-20.025, -1.362, 28.702], [-13.427, 2.238, 29.161], [-8.99, -0.468, 30.882], [-11.948, 1.39, 30.867], [-11.477, -0.928, 30.898], [-14.884, 3.22, 30.82], [-14.459, 0.926, 30.898], [-13.988, -1.392, 30.867], [-13.518, -3.681, 30.772], [-17.534, 2.682, 30.82], [-16.946, 0.467, 30.882], [-16.436, -1.814, 30.815], [-15.981, -4.09, 30.815], [-19.45, -0.001, 30.732], [-18.9, -2.224, 30.772], [-16.458, 4.087, 32.606], [-12.968, -0.0, 32.606], [-12.469, -2.271, 32.606], [-15.959, 1.816, 32.606], [-15.461, -0.455, 32.606], [-14.962, -2.725, 32.606], [-14.464, -4.996, 32.606], [-18.452, 1.362, 32.606], [-17.954, -0.909, 32.606], [-17.455, -3.179, 32.606], [-10.475, 0.454, 32.606], [-20.447, -1.363, 32.606], [-13.466, 2.27, 32.606], [-8.979, -0.455, 34.34], [-11.971, 1.362, 34.34], [-11.472, -0.909, 34.34], [-14.962, 3.178, 34.34], [-14.464, 0.908, 34.34], [-13.965, -1.363, 34.34], [-13.466, -3.634, 34.34], [-17.455, 2.724, 34.34], [-16.957, 0.454, 34.34], [-16.458, -1.817, 34.34], [-15.959, -4.088, 34.34], [-19.45, -0.0, 34.34], [-18.951, -2.271, 34.34]]}, "notes_on_the_results": {"warnings": ["The energies of rutile's (110) slabs swing between odd and even numbers of layers. The work to part is 1.37 J/m² on six layers and 1.51 on seven, and thicker slabs weren't tried under this film."], "why_null": "work_to_part_before_sides_relax_J_per_m2, work_to_part_by_PET_MAD_J_per_m2 and given_back_as_sides_relax_J_per_m2 weren't calculated for the slabs that give the work to part. Values of electron_barrier_with_HSE06_edges_eV and barrier_range_over_the_middle_atoms_eV that aren't known to be sound are left out."}, "run_times": ["search of a film's placings with PET-MAD (124 atoms): 116 s on 16 vCPUs (AMD EPYC).", "r²SCAN+rVV10 relaxation of a slab (124 atoms): 725 s on 60 vCPUs (AMD EPYC).", "r²SCAN+rVV10 relaxation of a slab, 4 runs (52 to 72 atoms): 30 to 1,083 s each on 16 vCPUs (AMD EPYC).", "r²SCAN+rVV10 relaxation of a joined cell, with spin, in the DFT code, 2 runs (196 to 220 atoms): 2,216 to 2,724 s each on 32 vCPUs (Intel Xeon).", "r²SCAN+rVV10 relaxation of a bare slab, 4 runs (144 to 168 atoms): 123 to 1,024 s each on 16 vCPUs (Intel Xeon).", "r²SCAN+rVV10 relaxation of a bare film, with spin, in the DFT code, 4 runs (52 atoms): 247 to 1,359 s each on 16 vCPUs (AMD EPYC, Intel Xeon)."]}